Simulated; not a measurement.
{"formula": "CuInSiS4", "space_group": "I-4", "property": "point defect", "of": {"defect": "In on Si's site"}, "method": {"name": "HSE06 supercell at one k-point, with the atoms held where r²SCAN left them after a search in PBEsol, and corrected for its size", "program": "VASP 6.6.1, with our DFT code for the band gap and the permittivities, and pydefect 0.10.1 for the correction", "known_error": "This sort of defect wasn't checked systematically, but donors' levels deeper than 0.1 eV were 0.3 eV from measured ones on average, and anion vacancies' 0.5 eV; it binds localised holes less deeply than our study in r²SCAN, by up to 2 eV in the widest gaps."}, "notes": ["Charges from +1 to −1 were calculated, in a supercell of 56 atoms whose images lie 11.2 Å apart. There, at one mean-value k-point, away from Γ, VASP relaxed eleven defect structures with PBEsol, and then, with r²SCAN, the best at each charge that the defect held. A relaxation stops, often at its first step in the second functional, once it is predicted to gain under 4 meV more in the first or 8 meV in the second, and that gain is counted. One that runs out of steps may have up to 50 meV left. The size correction (after Kumagai and Oba) uses a static permittivity of 8.7 to 9.6 by axis.", "Only the nearest neighbours are listed, so longer bonds may be left out.", "The remaining notes are on the crystal's structure and ground state.", "r²SCAN puts Cu's and Ag's filled d levels too high, so such a compound's gap is typically 0.6 to 1.1 eV too narrow, and can close."], "caution": "Some of these results are doubtful; see the notes after them.", "structure": {"cell": {"a": 5.597, "c": 9.74}, "sites": [["Cu", "2a", 0, 0, 0], ["In", "2b", 0, 0, 0.5], ["Si", "2c", 0, 0.5, 0.25], ["S", "8g", 0.2167, 0.2547, 0.1375]], "relaxed_in": "r²SCAN", "starting_structure": "a calculated one, made by putting other elements into a structure from the Materials Project or the Crystallography Open Database and relaxing it with the learned potential PET-OMat"}, "values": {"host_band_gap_eV": 2.72, "stable_charges": [0, -1], "further_charges_may_be_stable": true, "transition_levels": [{"charges": "0/-1", "above_valence_band_eV": 0.55, "below_conduction_band_eV": 2.17}]}, "ground_state": {"method": "r²SCAN", "program": "our DFT code", "energy_above_hull_meV_per_atom": 0, "magnetic_order": "none"}, "notes_on_the_results": {"notes": ["VASP then ran HSE06 on three of the defect's structures and on the perfect cell, with the atoms held. Those are the states that were stable in r²SCAN or might become so, and the hybrid hasn't tested any other charge. The valence-band top is the perfect cell's highest level, moved by r²SCAN's step from its k-point to the true top, and the gap of 2.7 eV is HSE06's by our DFT code.", "As the Fermi level rises through the gap, the defect's charge goes from 0 to −1. (0/−1) lies 0.55 eV above the valence-band top and 2.17 eV below the conduction-band bottom. No positive state was found to be stable in the gap (but no starting structure put a second hole into the first one's distortion).", "Counting from the valence-band top, the study from r²SCAN's energies, in the same gap, has (0/−1) at 0.63 eV. That study's energy at a charge of 0 isn't plain r²SCAN's, whose self-interaction tends to spread a carrier. The trapped hole's energy is taken from its orbital, as calculated in the same structure without that carrier.", "At a charge of −1, it has 4 S at 2.43 Å, where Si had 4 S at 2.13 Å. At a charge of 0, with one unpaired electron and 53% of the atoms' spin on one Cu, it has 4 S at 2.44 to 2.49 Å, where Si had 4 S at 2.13 Å.", "With self-interaction taken out, the study in r²SCAN traps a hole 0.63 eV from the valence-band top, at a charge of 0. Methods can differ by half an eV or more on such a carrier, even on one structure.", "HSE06 often makes so wide a gap too narrow, by a few tenths of an eV or, in the widest, by over 2 eV, so levels may lie further from one edge or both than is given, and one just inside the true gap may be missed."]}, "run_times": {"this_property": ["Our DFT code, r²SCAN single point (7 atoms, 4×4×4 k-mesh): 5 s on 4 vCPUs (Intel Xeon 6975P-C).", "Our DFT code, HSE06 single point with band energies (7 atoms, 4×4×4 k-mesh, bands at 1 k-point): 21 s on 16 vCPUs (AMD EPYC).", "Our DFT code, r²SCAN single point with band energies (7 atoms, 128 k-points, bands at 4 k-points): 6 s on 4 vCPUs (Intel Xeon 6975P-C).", "Our DFT code, r²SCAN DFPT Γ-point phonons, permittivity and Born charges with their ground state (7 atoms, 5×5×5 k-mesh, further k-points of its own for the field's response): 25 s on 16 vCPUs (AMD EPYC).", "pydefect, finite-size charge corrections, 16 runs: 2 s each on 4 vCPUs (Intel Xeon), summing to 32 s.", "Its runs, timed or not, include those on the perfect crystal, and the semilocal search for the defect's structures."]}}